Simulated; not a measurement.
{"formula": "KMgH9C2O10", "space_group": "P-1", "property": "Seebeck coefficient against doping and temperature", "of": {"carriers": "holes"}, "method": {"name": "Boltzmann equation at a constant relaxation time, on r²SCAN's bands with spin–orbit coupling", "program": "The DFT code and BoltzTraP2 26.3.1", "known_error": "In our only tests with gaps over 1 eV in r²SCAN, on three oxides and TiCoSb, whose gaps reach 2.2 eV, it fell short of all 14 measured coefficients, typically by a third."}, "notes": ["BoltzTraP2 interpolated the bands from 175 k-points that symmetry leaves distinct, and misses further points near the edges by about 1 meV.", "Each mass is that of one parabolic band with as many holes and the same conductivity or Seebeck coefficient.", "The values without an axis are for grains of all orientations side by side. In so low a symmetry the axes are the conductivity's principal ones, which are found anew at each doping and temperature.", "While one sign of carrier conducts, the coefficient depends on how the relaxation time changes with energy, and not on its length. The second set of values has scattering in proportion to the density of states, which in doped crystals missed measurements by more, nearly always falling short, and sometimes had the wrong sign.", "Doping only moves the Fermi level in the static crystal's bands, which is crude at 10²¹ per cm³. Phonon drag and polarons are left out, and whether the crystal can be so doped or so heated isn't calculated.", "The remaining notes are on the crystal's structure and ground state.", "The gap in r²SCAN is typically 20 to 30% too narrow, by our tests."], "caution": "Some of these results are doubtful; see the notes after them.", "values": {"net_doping_per_cm3": [1e+18, 1e+19, 1e+20, 1e+21], "seebeck_coefficient_microvolt_per_K": {"300 K": [797, 598, 400, 196], "600 K": [802, 603, 404, 199], "900 K": [809, 610, 412, 207]}, "seebeck_coefficient_with_scattering_by_density_of_states_microvolt_per_K": {"300 K": [804, 605, 407, 209], "600 K": [817, 619, 420, 216], "900 K": [827, 629, 430, 227]}, "seebeck_coefficient_by_axis_microvolt_per_K": {"best conducting": {"300 K": [801, 603, 404, 200], "600 K": [804, 606, 406, 201], "900 K": [810, 612, 413, 208]}, "second": {"300 K": [788, 589, 390, 187], "600 K": [796, 598, 399, 193], "900 K": [805, 606, 407, 203]}, "third": {"300 K": [781, 582, 383, 179], "600 K": [793, 595, 396, 190], "900 K": [806, 608, 409, 206]}}, "conductivity_over_relaxation_time_1e18_per_ohm_m_s": {"300 K": [0.0012, 0.012, 0.12, 1.1], "600 K": [0.00076, 0.0076, 0.075, 0.7], "900 K": [0.00055, 0.0055, 0.054, 0.5]}, "conductivity_over_relaxation_time_by_axis_1e18_per_ohm_m_s": {"best conducting": {"300 K": [0.0027, 0.027, 0.26, 2.5], "600 K": [0.0017, 0.017, 0.17, 1.5], "900 K": [0.0012, 0.012, 0.12, 1.1]}, "second": {"300 K": [0.00085, 0.0085, 0.084, 0.77], "600 K": [0.00049, 0.0049, 0.049, 0.45], "900 K": [0.00035, 0.0035, 0.034, 0.32]}, "third": {"300 K": [0.00021, 0.0021, 0.021, 0.19], "600 K": [0.00012, 0.0012, 0.012, 0.11], "900 K": [8.4e-05, 0.00084, 0.0083, 0.076]}}, "fermi_level_below_the_valence_band_top_eV": {"300 K": [-0.2, -0.14, -0.08, -0.02], "600 K": [-0.43, -0.32, -0.2, -0.07], "900 K": [-0.67, -0.49, -0.31, -0.13]}, "conductivity_mass_in_electron_masses": {"300 K": [23, 23, 23, 25], "600 K": [37, 37, 37, 40], "900 K": [51, 51, 52, 56]}, "seebeck_mass_in_electron_masses": {"300 K": [10, 10, 10, 9.3], "600 K": [5.4, 5.4, 5.4, 4.7], "900 K": [3.8, 3.8, 3.8, 3.4]}, "highest_power_factor_over_relaxation_time_1e10_W_per_m_K2_s": {"300 K": 4.4, "600 K": 2.8, "900 K": 2.2}, "doping_at_that_power_factor_per_cm3": {"300 K": 1e+21, "600 K": 9e+20, "900 K": 1e+21}, "seebeck_coefficient_at_that_power_factor_microvolt_per_K": {"300 K": 199, "600 K": 206, "900 K": 207}, "gap_of_these_bands_eV": 5.79}, "structure": {"cell": {"a": 5.305, "b": 6.669, "c": 6.985, "alpha": 116.32, "beta": 90.55, "gamma": 107.5}, "sites": [["K", "1a", 0, 0, 0], ["Mg", "1h", 0.5, 0.5, 0.5], ["H", "1c", 0, 0.5, 0], ["H", "2i", 0.0034, 0.668, 0.4256], ["H", "2i", 0.195, 0.2061, 0.5991], ["H", "2i", 0.3639, 0.7472, 0.8734], ["H", "2i", 0.4245, 0.9176, 0.7609], ["C", "2i", 0.3722, 0.6938, 0.2024], ["O", "2i", 0.1374, 0.2714, 0.51], ["O", "2i", 0.1983, 0.6721, 0.0524], ["O", "2i", 0.2927, 0.5681, 0.2986], ["O", "2i", 0.3919, 0.1597, 0.7564], ["O", "2i", 0.4629, 0.7847, 0.7682]], "relaxed_in": "r²SCAN", "starting_structure": "a calculated one from the Materials Project"}, "ground_state": {"method": "r²SCAN", "program": "dft", "energy_above_hull_meV_per_atom": 1, "magnetic_order": "none"}, "notes_on_the_results": {"notes": ["The holes are so heavy that they may hop rather than move in bands, which the calculation assumes.", "The bands have a gap of 5.79 eV, against a gap of 5.79 eV without spin–orbit coupling.", "Within 0.3 eV of their top, the valence bands have maxima at the zone-boundary point k = (0.5, 0, −0.5) (one valley) and at the zone-boundary point k = (0, 0.5, −0.5) (one valley, 0.30 eV lower). Here k is in the reciprocal axes of the conventional cell. Valleys with a barrier of under 15 meV between them count as one.", "The highest power factor is sought among the dopings of 10¹⁷ to 10²¹ per cm³ that give the coefficient the carriers' own sign, and leave the Fermi level within 0.5 eV of the gap. At 900 K it is still rising at one of those limits."]}, "run_times": {"this_property": ["r²SCAN+SOC single point with band energies, 3 runs (23 atoms, 60 k-points): from 11 s (bands at 7 k-points) to 31 s (bands at 102 k-points) on 16 vCPUs (AMD EPYC), summing to 65 s.", "BoltzTraP2, band interpolation and Boltzmann transport (23 atoms, 9 bands, 175 irreducible k-points): 9 s on 4 vCPUs (AMD EPYC).", "BoltzTraP2, band interpolation and search for valleys (23 atoms, 9 bands, 175 irreducible k-points): 4 s on 4 vCPUs (AMD EPYC).", "Together these used 18 vCPU-minutes."]}}